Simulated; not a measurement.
{"formula": "Y2Mg2Ag", "space_group": "I4/mmm", "property": "orbital make-up of the electronic states", "method": {"name": "r²SCAN, with Löwdin's projections of the states", "program": "our DFT code", "known_error": "In our tests on 61 crystals, our DFT code and VASP agreed within 0.05 eV on a centre and 1 point on a share nine times in ten, but another choice of orbitals often changes a share by 10 to 60% of itself, and typically moves a centre by 0.1 eV, or by 0.3 for an early metal's d and 0.7 for a metal's p."}, "notes": ["Our DFT code projects the states on free atoms' orbitals, made orthogonal by Löwdin's method, and our own script averages over energy, so counts and shares are approximate.", "A shell's centre is the mean energy of the middle 80% of its filled states, over all its element's atoms, and its marks are the means around their 10% and 90% points. Its count includes its share of the bonds, so a formally empty shell has one too.", "Energies are from the Fermi level, and states are counted down to −12 eV, or −17 for Y 4d. A shell may have gaps between its marks, so its centre is a mean and needn't be a level. Weight in a distant band can pull a mark far out, and the centre too.", "Densities of states are of both spins, and are converged to about 5%, except beside narrow peaks and in dips. Those at the Fermi level are averaged over about 0.1 eV, so beside a steep edge they take in its tail.", "The rest of the states lies in shells that aren't named, such as most elements' outer s, or in no orbital, as between the atoms. Most metals' empty p shells aren't projected on, so their neighbours' counts and shares take in part of that weight.", "The d shell of Y is wide enough to take in part of the neighbours' states, so its weight in the filled states and at the Fermi level can be too high."], "values": {"filled_shells": {"Y 4d": {"electrons_per_atom": 2.3, "centre_eV": -1.56, "lower_mark_eV": -4.4, "upper_mark_eV": -0.3}, "Ag 4d": {"electrons_per_atom": 9.7, "centre_eV": -5.34, "lower_mark_eV": -5.6, "upper_mark_eV": -4.9}}, "states_at_the_fermi_level_per_eV_per_atom": 0.55, "mean_states_per_eV_per_atom_in_ranges_from_the_fermi_level": {"−1.5 to 0 eV": 0.59, "−0.3 to 0 eV": 0.44, "0 to 0.3 eV": 1.03, "0 to 1.5 eV": 0.88}, "shares_at_the_fermi_level_percent": {"Y 4d": 69, "Ag 4d": 3, "the rest": 29}, "states_at_the_fermi_level_per_eV_per_atom_of_its_element": {"Y 4d": 0.95, "Ag 4d": 0.069}}, "structure": {"cell": {"a": 3.613, "c": 19.429}, "sites": [["Y", "4e", 0, 0, 0.4084], ["Mg", "4e", 0, 0, 0.2068], ["Ag", "2a", 0, 0, 0]], "relaxed_in": "r²SCAN", "starting_structure": "a calculated one from the Alexandria database"}, "ground_state": {"method": "r²SCAN", "program": "our DFT code", "energy_above_hull_meV_per_atom": 48, "magnetic_order": "none"}, "notes_on_the_results": {"notes": ["Within 1.5 eV of the Fermi level the density of states, per eV and atom and averaged over about 0.1 eV, is highest (1.43) at +0.30 eV. It stays above half of that from +0.08 to +0.93 eV. Within 1.5 eV of the Fermi level it is lowest (0.34) at the lower end of that range."]}, "run_times": {"this_property": ["Our DFT code, r²SCAN single point with density of states (5 atoms, 10×10×10 k-mesh, 19×19×19 k-mesh for the density of states): 20 s on 16 vCPUs (AMD EPYC)."]}}